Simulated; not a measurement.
{"formula": "CeV3(BO3)4", "space_group": "R32", "property": "magnetic ordering temperature, exchange couplings and magnons", "method": {"name": "r²SCAN+U (U = 1 eV on Ce and 1 eV on V) fit to collinear orders' energies, with a classical Monte Carlo", "program": "The DFT code and UppASD 6.0.2", "known_error": "On oxides and fluorides with a U it was mostly too low, and came within a quarter of the measured ordering temperature for 7 of 9 in our first test but only 1 of 11 in a second, where it gave 0.1 to 2 times the measured one, and it was far too high for a ferromagnetic iodide."}, "notes": ["These values belong to the calculated collinear order, which may well not be the real one, and another order would have others.", "The couplings are from the energies of collinear orders, with the relaxed crystal held. 22 runs were made, in cells of up to 40 atoms. The k-meshes have 45 to 100 points.", "The Curie–Weiss temperature is much rougher than an ordering temperature, and can have the wrong sign where couplings compete.", "With a U the couplings and magnons may still be too strong. Classical spins order too low, which can hide that in the temperature.", "The remaining notes are on the crystal's structure and ground state.", "In our tests on oxides, the gap in r²SCAN with a U missed measured ones by 0.5 eV on average, and was about as often too wide as too narrow.", "r²SCAN+U can choose the wrong magnetic order, or give one to a crystal that really has none."], "caution": "Some of these results are doubtful; see the notes after them.", "structure": {"cell": {"a": 9.636, "c": 7.657}, "sites": [["Ce", "3a", 0, 0, 0], ["V", "9d", 0.5536, 0, 0], ["B", "3b", 0, 0, 0.5], ["B", "9e", 0.444, 0, 0.5], ["O", "9e", 0.5877, 0, 0.5], ["O", "9e", 0.8565, 0, 0.5], ["O", "18f", 0.0269, 0.2164, 0.1864]], "relaxed_in": "r²SCAN+U (U = 1 eV on Ce and 1 eV on V)", "starting_structure": "a calculated one from the Alexandria database"}, "values": {"neel_temperature_K": null}, "ground_state": {"method": "r²SCAN+U", "program": "dft", "energy_above_hull_meV_per_atom": 19, "magnetic_order": "antiferromagnetic"}, "notes_on_the_results": {"notes": ["The fit is too poor for any of the figures below to be given as a value. Such a misfit comes from couplings of more than two spins, from orbitals that are filled differently in different orders, or from longer couplings than could be fitted.", "They are fitted to E = −Σ J e·e over pairs of unit vectors, so a positive J favours parallel spins. There are 7 couplings, out to 5.4 Å, which take in those of longer bonds. Of the couplings, 4 are too small to tell from none, and taken as none. The fit misses the energies by 26 meV per spin, where those energies span 160 meV per spin. The spins are Ce 1.0 and V 2.0 μB, by the orders' net moments. Spin–orbit coupling is left out, and the functional describes the f moments of Ce badly, so what follows may be far from the truth.", "The chief couplings in meV, each with the first atom's number of such neighbours and how their spins lie: Ce–V +36.6 (3 at 4.30 Å, opposed), +36.6 (3 at 5.33 Å, opposed); V–V −27.1 (4 at 4.90 Å, parallel).", "All of one atom's couplings add up to: Ce −219, V −181 meV. In such a sum each counts as positive where it favours this order. In the model, parallel spins lie 110 meV per spin below this order, with the structure held.", "Cooled in UppASD, the model ends in a spiral or canted state, 140 meV per spin below this order. In that state the Ce–V pairs at 4.30 Å that are opposed in this order have a mean cosine of +0.50, and the V–V pairs at 4.90 Å that are parallel in this order have a mean cosine of −0.50.", "In a classical Monte Carlo (UppASD) the cooled state orders at 111 K, against 371 K in mean field. That state isn't the collinear order that was calculated. In one direction its order has next to no stiffness, since its layers or chains are hardly coupled or since couplings cancel, and a lone layer or chain of such spins never quite orders. So the Monte Carlo's figure is only an estimate: the temperature at which the order spreads across the finite sample that was simulated, or across one of its layers. Whether and where the real crystal orders would depend on its anisotropy and on quantum fluctuations, which are left out. The Curie–Weiss temperature is −132 K for these classical spins.", "With the same couplings, quantum spins that all had one S would have mean-field and Curie–Weiss temperatures (S + 1)/S times as large as these classical ones. But the model's moments differ in size, and if the real spins do too, no such factor holds."]}, "run_times": {"this_property": ["r²SCAN+U single point, 20 runs (spin-polarised): from 31 s (40 atoms, 50 k-points) to 9.4 min (40 atoms, 48 k-points) on 16 vCPUs, summing to 61 min.", "r²SCAN+U single point, 2 runs (20 atoms, 100 k-points, spin-polarised): 4.2 to 4.4 min each on 4 vCPUs (Intel Xeon).", "UppASD, classical Heisenberg Monte Carlo temperature scan with the model's ground state (8 spins and 24 couplings per cell, supercells of some thousands of spins): 3.2 min on 16 vCPUs (AMD EPYC).", "Together these used 18 vCPU-hours."]}}